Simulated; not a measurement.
{"formula": "K3Cu3P2", "space_group": "R-3m", "property": "spin–orbit splittings at the band edges", "method": {"name": "r²SCAN with spin–orbit coupling", "program": "dft", "known_error": "In our tests on 11 semiconductors with no atom heavier than tellurium, r²SCAN's split-off energies were typically 5% under the measured ones (in Carrier and Wei, arXiv:cond-mat/0403409), while its gaps are usually too narrow, and its spin splittings have had only one test against measurement (Sakano et al., arXiv:1205.3005)."}, "notes": ["The bands, and so the gap, were made self-consistent with spin–orbit coupling, with no atom moved.", "The crystal has an inversion, which with time reversal keeps every level twofold, so no band's spins are split.", "Coordinates of k are in the reciprocal axes of the conventional cell.", "The remaining notes are on the crystal's structure and ground state.", "The gap in r²SCAN is typically 20 to 30% too narrow, by our tests."], "structure": {"cell": {"a": 5.674, "c": 19.913}, "sites": [["K", "3a", 0, 0, 0], ["K", "6c", 0, 0, 0.4084], ["Cu", "9d", 0.5, 0, 0.5], ["P", "6c", 0, 0, 0.243]], "relaxed_in": "r²SCAN", "starting_structure": "a measured one from the Crystallography Open Database"}, "values": {"r²SCAN_gap_without_the_coupling_eV": 1.45, "r²SCAN_gap_with_the_coupling_eV": 1.44, "valence_top_at": "zone-boundary point k = (0, 0, 1.5)", "conduction_bottom_at": "zone-boundary point k = (0, 0.5, 1)", "valence_spin_splitting_meV": 0, "valence_spin_splitting_coefficient_α_eV_Å": 0, "conduction_spin_splitting_meV": 0, "conduction_spin_splitting_coefficient_α_eV_Å": 0}, "ground_state": {"method": "r²SCAN", "program": "dft", "energy_above_hull_meV_per_atom": 0, "magnetic_order": "none"}, "notes_on_the_results": {"notes": ["Without the coupling, neither edge is a threefold level that lies clear of the other bands, so no split-off energy is given."]}, "run_times": {"this_property": ["r²SCAN+SOC single point with band energies (8 atoms, 4×4×4 k-mesh, with a search for the band edges over many further k-points): 10 s on 16 vCPUs (AMD EPYC)."]}}